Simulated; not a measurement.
{"formula": "Nb5W3", "space_group": "P4/mmm", "property": "electric field gradients and quadrupole couplings", "method": {"name": "r²SCAN", "program": "dft", "known_error": "In our tests on 74 crystals, 83 quadrupole couplings of various elements lay typically 10% from the measured ones, and within 25% four times in five, though small ones can be far off."}, "notes": ["Spin–orbit coupling is left out, which can move the gradients at and beside W. In our tests it moved some heavy elements' by next to nothing, and Bi's in Bi₂Se₃ by over half."], "caution": "Some of these results are doubtful; see the notes after them.", "structure": {"cell": {"a": 3.238, "c": 13.052}, "sites": [["Nb", "1a", 0, 0, 0], ["Nb", "2g", 0, 0, 0.2449], ["Nb", "2h", 0.5, 0.5, 0.3781], ["W", "1b", 0, 0, 0.5], ["W", "2h", 0.5, 0.5, 0.1249]], "relaxed_in": "r²SCAN", "starting_structure": "a calculated one from the Alexandria database"}, "values": {"sites": null}, "ground_state": {"method": "r²SCAN", "program": "dft", "energy_above_hull_meV_per_atom": 15, "magnetic_order": "none"}, "notes_on_the_results": {"notes": ["The gradients are for atoms at rest. Vzz is the tensor's principal value of largest size, in 10²¹ V/m², and η its asymmetry. C_Q is the size of eQVzz/h, for ⁹³Nb, which has spin 9/2 and Q = −320 mb (Stone, IAEA, INDC(NDS)-0833, 2021). A site's number counts its element's sites in the structure's order. None is given as a value, since a gradient at Nb didn't settle.", "At Nb1, Vzz = −1.70 along c and η = 0, so ⁹³Nb has C_Q = 13.2 MHz and its highest NQR line at 2.19 MHz.", "At Nb2, Vzz = +0.64 along c and η = 0, so ⁹³Nb has C_Q = 4.96 MHz and its highest NQR line at 0.827 MHz. A coarser mesh of k-points changes it by 18%.", "The gradient at Nb3 didn't settle, since its Vzz of about −0.50 changes by 0.16 on a coarser mesh of k-points.", "By Löwdin's projections, Nb1's d orbitals hold 4.34 electrons, and dxy + dx²−y² − (dxz + dyz)/2 − dz² is −0.01, with z along the axis of Vzz; Nb2's d orbitals hold 4.37 electrons, and dxy + dx²−y² − (dxz + dyz)/2 − dz² is +0.01, with z along the axis of Vzz. These counts move charge from anions to cations, so they compare only between sites with like neighbours, and to about 0.03 electron. A positive imbalance makes Vzz more positive, but uneven p orbitals, which aren't counted, often outweigh it.", "Vzz at other sites: W1 +1.43, W2 +0.99. Vzz at W2 is unsure, since it changes much with the k-points.", "At another element's site that isn't called unsure, a coarser mesh of k-points may change the gradient by up to a quarter, or by 0.04 × 10²¹ V/m² where it is small."]}, "run_times": {"this_property": ["r²SCAN single point with electric field gradients (8 atoms, 2,888 k-points): 11 s on 16 vCPUs (AMD EPYC).", "r²SCAN single point with electric field gradients (8 atoms, 1,350 k-points): 24 s on 4 vCPUs (AMD EPYC).", "r²SCAN single point (8 atoms, 676 k-points): 17 s on 4 vCPUs (AMD EPYC).", "Together these used 5.7 vCPU-minutes."]}}